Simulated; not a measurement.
{"series": "Fluorite oxides with 2 Si on cation sites, in a cell of 32 formula units, stress-free", "what_changes": "the host", "about": "These values are gathered from the members' own records, and the series may have further members that aren't given here. A pair of members is compared in the methods that have both. The methods disagree on it if two put it in opposite orders, each by more than any stated margin, and it's otherwise too close to tell if one is within that margin. Signs are counted likewise. A percentage is null where the mean size is within the margin. Agreement between methods doesn't show that they're right.", "quantities": [{"quantity": "the monoclinic (P2₁/c) phase's energy over the polar phase's, in meV per formula unit", "methods_and_checks": ["DFT, from structures that the learned potential PET-MAD proposed. Each semilocal functional has its own relaxations, and any other method is a single point on those of r²SCAN+rVV10. The nearest checks against measurements follow, for r²SCAN+rVV10. The tetragonal phase's energy over the monoclinic's at 0 K, against the heats of that change in hot HfO2 and ZrO2: 28% too high on 2 values (mark 30%); the change is 98% off. This missed our marks. Whether the dopants with which one lab found a high remanent polarisation (Y, La, Sr, Ba, Nd, Sm and Er) favour polar over monoclinic HfO2, at 6.25%, more than those with a low one (Al, Ga, In, Mg, Co and Ni): 42 of 42 pairs go the right way. This met our marks. The order within either group wasn't tested. Which way HfO2's phases move with more Y, Sr, Ba, Mg or Ce, against experiment: 5 of 6 go the right way. This met our marks. The wrong one is Mg's."], "members": [{"member": "Hf0.5Zr0.5O2", "r²SCAN+rVV10": -35.8, "r²SCAN": -49.4, "PBEsol": -50.5, "LDA": -41.1, "HSE06": -60.5}, {"member": "HfO2", "r²SCAN+rVV10": -41.4, "r²SCAN": -57.9, "PBEsol": -53.2, "LDA": -43.1, "HSE06": -67.7}, {"member": "ZrO2", "r²SCAN+rVV10": -27.8, "r²SCAN": -43.4, "PBEsol": -41.5, "LDA": -29.1, "HSE06": -57.2}, {"member": "Hf0.75Zr0.25O2", "r²SCAN+rVV10": -39.2, "r²SCAN": -55.2, "PBEsol": -51.5, "LDA": -40.8, "HSE06": -66.2}, {"member": "Hf0.25Zr0.75O2", "note": "Its own record lists a doubt. Of two searches for the stress-free polar phase, before any neutral vacancy was added, the less distorted cell was kept, which lay 21% of the way to another phase or variant. The other, at 35%, was 6 meV per formula unit lower in r²SCAN+rVV10.", "r²SCAN+rVV10": -33.0, "r²SCAN": -51.0, "PBEsol": -43.9, "LDA": -29.6, "HSE06": -65.1}], "agreement": {"margin": 2.0, "all methods": {"on_each_member's_sign": {"agree": 5, "disagree": 0}, "on_each_pair's_order": {"agree": 4, "disagree": 1, "too_close_to_tell": 5}}, "r²SCAN against r²SCAN+rVV10": {"on_each_member's_sign": {"agree": 5, "disagree": 0}, "on_each_pair's_order": {"agree": 9, "disagree": 0, "too_close_to_tell": 1}, "mean_difference": -15.9, "mean_absolute_difference_as_percent_of_the_mean_size": 45.0, "mean_absolute_difference_in_changes_between_members_as_percent_of_their_mean_size": 29.0}, "PBEsol against r²SCAN+rVV10": {"on_each_member's_sign": {"agree": 5, "disagree": 0}, "on_each_pair's_order": {"agree": 8, "disagree": 0, "too_close_to_tell": 2}, "mean_difference": -12.7, "mean_absolute_difference_as_percent_of_the_mean_size": 35.8, "mean_absolute_difference_in_changes_between_members_as_percent_of_their_mean_size": 28.4}, "LDA against r²SCAN+rVV10": {"on_each_member's_sign": {"agree": 5, "disagree": 0}, "on_each_pair's_order": {"agree": 7, "disagree": 0, "too_close_to_tell": 3}, "mean_difference": -1.3, "mean_absolute_difference_as_percent_of_the_mean_size": 7.5, "mean_absolute_difference_in_changes_between_members_as_percent_of_their_mean_size": 53.3}, "HSE06 against r²SCAN+rVV10": {"on_each_member's_sign": {"agree": 5, "disagree": 0}, "on_each_pair's_order": {"agree": 7, "disagree": 1, "too_close_to_tell": 2}, "mean_difference": -27.9, "mean_absolute_difference_as_percent_of_the_mean_size": 78.7, "mean_absolute_difference_in_changes_between_members_as_percent_of_their_mean_size": 53.6}}}, {"quantity": "the tetragonal (P4₂/nmc) phase's energy over the polar phase's, in meV per formula unit", "methods_and_checks": ["DFT, from structures that the learned potential PET-MAD proposed. Each semilocal functional has its own relaxations, and any other method is a single point on those of r²SCAN+rVV10. The nearest checks against measurements follow, for r²SCAN+rVV10. The tetragonal phase's energy over the monoclinic's at 0 K, against the heats of that change in hot HfO2 and ZrO2: 28% too high on 2 values (mark 30%); the change is 98% off. This missed our marks. Whether the dopants with which one lab found a high remanent polarisation (Y, La, Sr, Ba, Nd, Sm and Er) favour polar over monoclinic HfO2, at 6.25%, more than those with a low one (Al, Ga, In, Mg, Co and Ni): 42 of 42 pairs go the right way. This met our marks. The order within either group wasn't tested. Which way HfO2's phases move with more Y, Sr, Ba, Mg or Ce, against experiment: 5 of 6 go the right way. This met our marks. The wrong one is Mg's."], "members": [{"member": "Hf0.5Zr0.5O2", "note": "Its own record lists a doubt. The cell that is listed as tetragonal is so only on average. It has distorted with the cell's own period, and only 67% of the Hf and Zr that could have eight bonds keep them. An undistorted tetragonal phase would lie higher.", "r²SCAN+rVV10": -24.9, "r²SCAN": -19.6, "PBEsol": -18.3, "LDA": -28.9, "HSE06": -19.6}, {"member": "HfO2", "note": "Its own record lists a doubt. The cell that is listed as tetragonal is so only on average. It has distorted with the cell's own period, and only 60% of the Hf and Zr that could have eight bonds keep them. An undistorted tetragonal phase would lie higher.", "r²SCAN+rVV10": -13.3, "r²SCAN": -11.7, "PBEsol": -5.4, "LDA": -10.3, "HSE06": -14.2}, {"member": "ZrO2", "r²SCAN+rVV10": -41.4, "r²SCAN": -35.0, "PBEsol": -33.2, "LDA": -49.7, "HSE06": -31.5}, {"member": "Hf0.75Zr0.25O2", "note": "Its own record lists a doubt. The cell that is listed as tetragonal is so only on average. It has distorted with the cell's own period, and only 67% of the Hf and Zr that could have eight bonds keep them. An undistorted tetragonal phase would lie higher.", "r²SCAN+rVV10": -20.4, "r²SCAN": -17.9, "PBEsol": -11.9, "LDA": -18.2, "HSE06": -19.4}, {"member": "Hf0.25Zr0.75O2", "note": "Its own record lists a doubt. Of two searches for the stress-free polar phase, before any neutral vacancy was added, the less distorted cell was kept, which lay 21% of the way to another phase or variant. The other, at 35%, was 6 meV per formula unit lower in r²SCAN+rVV10.", "r²SCAN+rVV10": -35.7, "r²SCAN": -33.6, "PBEsol": -25.6, "LDA": -36.3, "HSE06": -31.4}], "agreement": {"margin": 2.0, "all methods": {"on_each_member's_sign": {"agree": 5, "disagree": 0}, "on_each_pair's_order": {"agree": 8, "disagree": 0, "too_close_to_tell": 2}}, "r²SCAN against r²SCAN+rVV10": {"on_each_member's_sign": {"agree": 5, "disagree": 0}, "on_each_pair's_order": {"agree": 8, "disagree": 0, "too_close_to_tell": 2}, "mean_difference": 3.58, "mean_absolute_difference_as_percent_of_the_mean_size": 13.2, "mean_absolute_difference_in_changes_between_members_as_percent_of_their_mean_size": 17.9}, "PBEsol against r²SCAN+rVV10": {"on_each_member's_sign": {"agree": 5, "disagree": 0}, "on_each_pair's_order": {"agree": 10, "disagree": 0}, "mean_difference": 8.26, "mean_absolute_difference_as_percent_of_the_mean_size": 30.4, "mean_absolute_difference_in_changes_between_members_as_percent_of_their_mean_size": 10.6}, "LDA against r²SCAN+rVV10": {"on_each_member's_sign": {"agree": 5, "disagree": 0}, "on_each_pair's_order": {"agree": 10, "disagree": 0}, "mean_difference": -1.54, "mean_absolute_difference_as_percent_of_the_mean_size": 13.3, "mean_absolute_difference_in_changes_between_members_as_percent_of_their_mean_size": 40.3}, "HSE06 against r²SCAN+rVV10": {"on_each_member's_sign": {"agree": 5, "disagree": 0}, "on_each_pair's_order": {"agree": 8, "disagree": 0, "too_close_to_tell": 2}, "mean_difference": 3.92, "mean_absolute_difference_as_percent_of_the_mean_size": 15.8, "mean_absolute_difference_in_changes_between_members_as_percent_of_their_mean_size": 36.2}}}, {"quantity": "the polar phase's gap, in eV", "methods_and_checks": ["DFT, from structures that the learned potential PET-MAD proposed. Each semilocal functional has its own relaxations, and any other method is a single point on those of r²SCAN+rVV10. The gap counts a defect's level. The nearest checks against measurements follow. The HSE06 gap, against a film of Hf0.5Zr0.5O2: 6% too high on 1 value (mark 10%). This met our marks."], "members": [{"member": "Hf0.5Zr0.5O2", "r²SCAN+rVV10": 4.49, "r²SCAN": 4.52, "PBEsol": 3.96, "LDA": 3.95, "HSE06": 5.63}, {"member": "HfO2", "r²SCAN+rVV10": 4.91, "r²SCAN": 4.94, "PBEsol": 4.33, "LDA": 4.29, "HSE06": 6.09}, {"member": "ZrO2", "r²SCAN+rVV10": 4.29, "r²SCAN": 4.33, "PBEsol": 3.78, "LDA": 3.77, "HSE06": 5.43}, {"member": "Hf0.75Zr0.25O2", "r²SCAN+rVV10": 4.71, "r²SCAN": 4.73, "PBEsol": 4.16, "LDA": 4.15, "HSE06": 5.87}, {"member": "Hf0.25Zr0.75O2", "note": "Its own record lists a doubt. Of two searches for the stress-free polar phase, before any neutral vacancy was added, the less distorted cell was kept, which lay 21% of the way to another phase or variant. The other, at 35%, was 6 meV per formula unit lower in r²SCAN+rVV10.", "r²SCAN+rVV10": 4.42, "r²SCAN": 4.44, "PBEsol": 3.89, "LDA": 3.88, "HSE06": 5.56}], "agreement": {"margin": 0.03, "all methods": {"on_each_member's_sign": {"agree": 5, "disagree": 0}, "on_each_pair's_order": {"agree": 10, "disagree": 0}}, "r²SCAN against r²SCAN+rVV10": {"on_each_member's_sign": {"agree": 5, "disagree": 0}, "on_each_pair's_order": {"agree": 10, "disagree": 0}, "mean_difference": 0.028, "mean_absolute_difference_as_percent_of_the_mean_size": 0.6, "mean_absolute_difference_in_changes_between_members_as_percent_of_their_mean_size": 3.3}, "PBEsol against r²SCAN+rVV10": {"on_each_member's_sign": {"agree": 5, "disagree": 0}, "on_each_pair's_order": {"agree": 10, "disagree": 0}, "mean_difference": -0.54, "mean_absolute_difference_as_percent_of_the_mean_size": 11.8, "mean_absolute_difference_in_changes_between_members_as_percent_of_their_mean_size": 10.5}, "LDA against r²SCAN+rVV10": {"on_each_member's_sign": {"agree": 5, "disagree": 0}, "on_each_pair's_order": {"agree": 10, "disagree": 0}, "mean_difference": -0.556, "mean_absolute_difference_as_percent_of_the_mean_size": 12.2, "mean_absolute_difference_in_changes_between_members_as_percent_of_their_mean_size": 14.4}, "HSE06 against r²SCAN+rVV10": {"on_each_member's_sign": {"agree": 5, "disagree": 0}, "on_each_pair's_order": {"agree": 10, "disagree": 0}, "mean_difference": 1.15, "mean_absolute_difference_as_percent_of_the_mean_size": 25.2, "mean_absolute_difference_in_changes_between_members_as_percent_of_their_mean_size": 6.5}}}, {"quantity": "the barrier to uniform reversal by the tetragonal structure, in meV per formula unit", "methods_and_checks": ["DFT, from structures that the learned potential PET-MAD proposed. Each semilocal functional has its own relaxations, and any other method is a single point on those of r²SCAN+rVV10. A barrier is its top over the starting state, so it leaves out the larger climb from any lower structure on the way. Barriers have no measured values. The nearest checks against measurements follow, for r²SCAN+rVV10. The steepest slope of a uniform reversal's energy against its polarisation, on the route where it's least, against the coercive fields along c of (111) HfO2 films with Ce, Y or Zr: 7.7 times as large on 5 values (mark 50%). This missed our marks. Films switch by nuclei and moving walls."], "members": [{"member": "Hf0.5Zr0.5O2", "note": "Its own record lists a doubt. In r²SCAN+rVV10 the band by the tetragonal structure passes through a structure 25 meV per formula unit below both polar states. The barrier that is given counts from the start, and the climb out of that structure is larger.", "r²SCAN+rVV10": 13.7, "r²SCAN": 16.2, "PBEsol": 19.9, "LDA": 19.1, "HSE06": 13.4}, {"member": "HfO2", "r²SCAN+rVV10": 33.0, "r²SCAN": 30.8, "PBEsol": 36.6, "LDA": 39.9, "HSE06": 28.5}, {"member": "ZrO2", "note": "No value, as the reversed state relaxed to a structure nearer to the tetragonal phase."}, {"member": "Hf0.75Zr0.25O2", "note": "Its own record lists a doubt. In r²SCAN+rVV10 the band by the tetragonal structure passes through a structure 20 meV per formula unit below both polar states. The barrier that is given counts from the start, and the climb out of that structure is larger.", "r²SCAN+rVV10": 17.9, "r²SCAN": 17.4, "PBEsol": 25.4, "LDA": 28.2, "HSE06": 16.1}, {"member": "Hf0.25Zr0.75O2", "note": "Its own record lists a doubt. Of two searches for the stress-free polar phase, before any neutral vacancy was added, the less distorted cell was kept, which lay 21% of the way to another phase or variant. The other, at 35%, was 6 meV per formula unit lower in r²SCAN+rVV10. In r²SCAN+rVV10 the band by the tetragonal structure passes through a structure 36 meV per formula unit below both polar states. The barrier that is given counts from the start, and the climb out of that structure is larger.", "r²SCAN+rVV10": 17.7, "r²SCAN": 15.6, "PBEsol": 21.3, "LDA": 23.5, "HSE06": 15.4}], "agreement": {"margin": 2.0, "all methods": {"on_each_member's_sign": {"agree": 4, "disagree": 0}, "on_each_pair's_order": {"agree": 3, "disagree": 0, "too_close_to_tell": 3}}, "r²SCAN against r²SCAN+rVV10": {"on_each_member's_sign": {"agree": 4, "disagree": 0}, "on_each_pair's_order": {"agree": 3, "disagree": 0, "too_close_to_tell": 3}, "mean_difference": -0.575, "mean_absolute_difference_as_percent_of_the_mean_size": 8.9, "mean_absolute_difference_in_changes_between_members_as_percent_of_their_mean_size": 27.0}, "PBEsol against r²SCAN+rVV10": {"on_each_member's_sign": {"agree": 4, "disagree": 0}, "on_each_pair's_order": {"agree": 4, "disagree": 0, "too_close_to_tell": 2}, "mean_difference": 5.23, "mean_absolute_difference_as_percent_of_the_mean_size": 25.4, "mean_absolute_difference_in_changes_between_members_as_percent_of_their_mean_size": 24.6}, "LDA against r²SCAN+rVV10": {"on_each_member's_sign": {"agree": 4, "disagree": 0}, "on_each_pair's_order": {"agree": 5, "disagree": 0, "too_close_to_tell": 1}, "mean_difference": 7.1, "mean_absolute_difference_as_percent_of_the_mean_size": 34.5, "mean_absolute_difference_in_changes_between_members_as_percent_of_their_mean_size": 27.2}, "HSE06 against r²SCAN+rVV10": {"on_each_member's_sign": {"agree": 4, "disagree": 0}, "on_each_pair's_order": {"agree": 4, "disagree": 0, "too_close_to_tell": 2}, "mean_difference": -2.22, "mean_absolute_difference_as_percent_of_the_mean_size": 10.8, "mean_absolute_difference_in_changes_between_members_as_percent_of_their_mean_size": 22.5}}}, {"quantity": "the barrier to uniform reversal across the cation planes, in meV per formula unit", "methods_and_checks": ["DFT, from structures that the learned potential PET-MAD proposed. Each semilocal functional has its own relaxations, and any other method is a single point on those of r²SCAN+rVV10. A barrier is its top over the starting state, so it leaves out the larger climb from any lower structure on the way. Barriers have no measured values. The nearest checks against measurements follow, for r²SCAN+rVV10. The steepest slope of a uniform reversal's energy against its polarisation, on the route where it's least, against the coercive fields along c of (111) HfO2 films with Ce, Y or Zr: 7.7 times as large on 5 values (mark 50%). This missed our marks. Films switch by nuclei and moving walls."], "members": [{"member": "Hf0.5Zr0.5O2", "r²SCAN+rVV10": 182.5, "r²SCAN": 195.0, "PBEsol": 181.7, "LDA": 178.7, "HSE06": 210.9}, {"member": "HfO2", "r²SCAN+rVV10": 191.3, "r²SCAN": 201.0, "PBEsol": 192.0, "LDA": 172.4, "HSE06": 215.5}, {"member": "ZrO2", "r²SCAN+rVV10": 168.3, "r²SCAN": 180.4, "PBEsol": 169.5, "LDA": 166.3, "HSE06": 198.9}, {"member": "Hf0.75Zr0.25O2", "r²SCAN+rVV10": 186.3, "r²SCAN": 196.1, "PBEsol": 187.2, "LDA": 186.2, "HSE06": 210.4}, {"member": "Hf0.25Zr0.75O2", "note": "Its own record lists a doubt. Of two searches for the stress-free polar phase, before any neutral vacancy was added, the less distorted cell was kept, which lay 21% of the way to another phase or variant. The other, at 35%, was 6 meV per formula unit lower in r²SCAN+rVV10.", "r²SCAN+rVV10": 167.1, "r²SCAN": 175.7, "PBEsol": 170.2, "LDA": 170.5, "HSE06": 192.9}], "agreement": {"margin": 2.0, "all methods": {"on_each_member's_sign": {"agree": 5, "disagree": 0}, "on_each_pair's_order": {"agree": 5, "disagree": 3, "too_close_to_tell": 2}}, "r²SCAN against r²SCAN+rVV10": {"on_each_member's_sign": {"agree": 5, "disagree": 0}, "on_each_pair's_order": {"agree": 8, "disagree": 0, "too_close_to_tell": 2}, "mean_difference": 10.5, "mean_absolute_difference_as_percent_of_the_mean_size": 5.9, "mean_absolute_difference_in_changes_between_members_as_percent_of_their_mean_size": 15.4}, "PBEsol against r²SCAN+rVV10": {"on_each_member's_sign": {"agree": 5, "disagree": 0}, "on_each_pair's_order": {"agree": 9, "disagree": 0, "too_close_to_tell": 1}, "mean_difference": 1.02, "mean_absolute_difference_as_percent_of_the_mean_size": 0.7, "mean_absolute_difference_in_changes_between_members_as_percent_of_their_mean_size": 12.5}, "LDA against r²SCAN+rVV10": {"on_each_member's_sign": {"agree": 5, "disagree": 0}, "on_each_pair's_order": {"agree": 6, "disagree": 2, "too_close_to_tell": 2}, "mean_difference": -4.28, "mean_absolute_difference_as_percent_of_the_mean_size": 3.1, "mean_absolute_difference_in_changes_between_members_as_percent_of_their_mean_size": 72.7}, "HSE06 against r²SCAN+rVV10": {"on_each_member's_sign": {"agree": 5, "disagree": 0}, "on_each_pair's_order": {"agree": 8, "disagree": 0, "too_close_to_tell": 2}, "mean_difference": 26.6, "mean_absolute_difference_as_percent_of_the_mean_size": 14.9, "mean_absolute_difference_in_changes_between_members_as_percent_of_their_mean_size": 25.9}}}, {"quantity": "the barrier on the lowest free path found, in meV per formula unit", "methods_and_checks": ["DFT, from structures that the learned potential PET-MAD proposed. Each semilocal functional has its own relaxations, and any other method is a single point on those of r²SCAN+rVV10. A barrier is its top over the starting state, so it leaves out the larger climb from any lower structure on the way. On a free path the rows of atoms needn't reverse in step, so its barrier depends on the cell's size. The main method is r²SCAN+rVV10. The other methods have only the saddle that is highest in the main one. Barriers have no measured values. The nearest checks against measurements follow, for r²SCAN+rVV10. The steepest slope of a uniform reversal's energy against its polarisation, on the route where it's least, against the coercive fields along c of (111) HfO2 films with Ce, Y or Zr: 7.7 times as large on 5 values (mark 50%). This missed our marks. Films switch by nuclei and moving walls."], "members": [{"member": "Hf0.5Zr0.5O2", "note": "No value, for a reason that its own record gives."}, {"member": "HfO2", "note": "Its own record lists a doubt. In PET-MAD the free path passes through a structure 20 meV per formula unit below both polar states. The barrier that is given counts from the start, and the climb out of that structure is larger.", "r²SCAN+rVV10": 11.9, "r²SCAN": 14.2, "PBEsol": 17.1, "LDA": 12.5}, {"member": "ZrO2", "note": "Not every route had a reversed state to search towards. Its own record lists a doubt. In PET-MAD the free path passes through a structure 32 meV per formula unit below both polar states. The barrier that is given counts from the start, and the climb out of that structure is larger.", "r²SCAN+rVV10": 4.4, "r²SCAN": 3.9, "PBEsol": 5.7, "LDA": 1.0, "HSE06": 4.5}, {"member": "Hf0.75Zr0.25O2", "note": "Its own record lists a doubt. In PET-MAD the free path passes through a structure 20 meV per formula unit below both polar states. The barrier that is given counts from the start, and the climb out of that structure is larger. The structure found as the free path's top lies no higher than an end of its path in LDA (6.7 meV per formula unit), so it's no top there, and isn't given as a barrier.", "r²SCAN+rVV10": 4.2, "r²SCAN": 2.5, "PBEsol": 9.2, "HSE06": 2.9}, {"member": "Hf0.25Zr0.75O2", "note": "Its own record lists a doubt. Of two searches for the stress-free polar phase, before any neutral vacancy was added, the less distorted cell was kept, which lay 21% of the way to another phase or variant. The other, at 35%, was 6 meV per formula unit lower in r²SCAN+rVV10. In PET-MAD the free path passes through a structure 26 meV per formula unit below both polar states. The barrier that is given counts from the start, and the climb out of that structure is larger.", "r²SCAN+rVV10": 2.8, "r²SCAN": 1.9, "PBEsol": 4.5, "LDA": 6.0, "HSE06": 1.3}]}, {"quantity": "the polarisation that reverses by the tetragonal structure, in μC/cm²", "methods_and_checks": ["DFT, from structures that the learned potential PET-MAD proposed. Each semilocal functional has its own relaxations, and any other method is a single point on those of r²SCAN+rVV10. The nearest checks against measurements follow, for r²SCAN+rVV10. The polarisation by the tetragonal route, against spontaneous ones inferred from Y-doped HfO2 films: 12% off on 3 values (mark 20%). This met our marks. That polarisation, against √3 times the remanent one of (111) HfO2 films with Ce, Y or Zr: 2.1 times as large on 5 values (mark 20%); the changes are 46% off; 2 of 2 go the right way. This missed our marks. A remanent value counts only the part of a film that is polar and switches."], "members": [{"member": "Hf0.5Zr0.5O2", "r²SCAN+rVV10": 41.7, "r²SCAN": 39.0, "PBEsol": 43.1, "LDA": 46.1}, {"member": "HfO2", "r²SCAN+rVV10": 42.6, "r²SCAN": 39.3, "PBEsol": 43.6, "LDA": 47.1}, {"member": "ZrO2", "note": "No value, as the reversed state relaxed to a structure nearer to the tetragonal phase."}, {"member": "Hf0.75Zr0.25O2", "r²SCAN+rVV10": 41.8, "r²SCAN": 38.7, "PBEsol": 43.1, "LDA": 46.5}, {"member": "Hf0.25Zr0.75O2", "note": "Its own record lists a doubt. Of two searches for the stress-free polar phase, before any neutral vacancy was added, the less distorted cell was kept, which lay 21% of the way to another phase or variant. The other, at 35%, was 6 meV per formula unit lower in r²SCAN+rVV10.", "r²SCAN+rVV10": 40.0, "r²SCAN": 37.4, "PBEsol": 41.7, "LDA": 44.8}], "agreement": {"margin": 0.3, "all methods": {"on_each_member's_sign": {"agree": 4, "disagree": 0}, "on_each_pair's_order": {"agree": 4, "disagree": 0, "too_close_to_tell": 2}}, "r²SCAN against r²SCAN+rVV10": {"on_each_member's_sign": {"agree": 4, "disagree": 0}, "on_each_pair's_order": {"agree": 4, "disagree": 0, "too_close_to_tell": 2}, "mean_difference": -2.93, "mean_absolute_difference_as_percent_of_the_mean_size": 7.0, "mean_absolute_difference_in_changes_between_members_as_percent_of_their_mean_size": 31.6}, "PBEsol against r²SCAN+rVV10": {"on_each_member's_sign": {"agree": 4, "disagree": 0}, "on_each_pair's_order": {"agree": 5, "disagree": 0, "too_close_to_tell": 1}, "mean_difference": 1.35, "mean_absolute_difference_as_percent_of_the_mean_size": 3.3, "mean_absolute_difference_in_changes_between_members_as_percent_of_their_mean_size": 27.8}, "LDA against r²SCAN+rVV10": {"on_each_member's_sign": {"agree": 4, "disagree": 0}, "on_each_pair's_order": {"agree": 5, "disagree": 0, "too_close_to_tell": 1}, "mean_difference": 4.6, "mean_absolute_difference_as_percent_of_the_mean_size": 11.1, "mean_absolute_difference_in_changes_between_members_as_percent_of_their_mean_size": 17.7}}}, {"quantity": "the polarisation that reverses across the cation planes, in μC/cm²", "methods_and_checks": ["DFT, from structures that the learned potential PET-MAD proposed. Each semilocal functional has its own relaxations, and any other method is a single point on those of r²SCAN+rVV10. The nearest checks against measurements follow, for r²SCAN+rVV10. The polarisation by the tetragonal route, against spontaneous ones inferred from Y-doped HfO2 films: 12% off on 3 values (mark 20%). This met our marks. That polarisation, against √3 times the remanent one of (111) HfO2 films with Ce, Y or Zr: 2.1 times as large on 5 values (mark 20%); the changes are 46% off; 2 of 2 go the right way. This missed our marks. A remanent value counts only the part of a film that is polar and switches."], "members": [{"member": "Hf0.5Zr0.5O2", "r²SCAN+rVV10": 81.1, "r²SCAN": 83.1, "PBEsol": 80.0, "LDA": 79.2}, {"member": "HfO2", "r²SCAN+rVV10": 81.0, "r²SCAN": 83.2, "PBEsol": 80.2, "LDA": 79.0}, {"member": "ZrO2", "r²SCAN+rVV10": 79.9, "r²SCAN": 81.3, "PBEsol": 79.0, "LDA": 78.8}, {"member": "Hf0.75Zr0.25O2", "r²SCAN+rVV10": 81.5, "r²SCAN": 83.9, "PBEsol": 80.4, "LDA": 79.3}, {"member": "Hf0.25Zr0.75O2", "note": "Its own record lists a doubt. Of two searches for the stress-free polar phase, before any neutral vacancy was added, the less distorted cell was kept, which lay 21% of the way to another phase or variant. The other, at 35%, was 6 meV per formula unit lower in r²SCAN+rVV10.", "r²SCAN+rVV10": 82.1, "r²SCAN": 84.0, "PBEsol": 80.8, "LDA": 80.1}], "agreement": {"margin": 0.3, "all methods": {"on_each_member's_sign": {"agree": 5, "disagree": 0}, "on_each_pair's_order": {"agree": 5, "disagree": 0, "too_close_to_tell": 5}}, "r²SCAN against r²SCAN+rVV10": {"on_each_member's_sign": {"agree": 5, "disagree": 0}, "on_each_pair's_order": {"agree": 8, "disagree": 0, "too_close_to_tell": 2}, "mean_difference": 1.98, "mean_absolute_difference_as_percent_of_the_mean_size": 2.4, "mean_absolute_difference_in_changes_between_members_as_percent_of_their_mean_size": 46.9}, "PBEsol against r²SCAN+rVV10": {"on_each_member's_sign": {"agree": 5, "disagree": 0}, "on_each_pair's_order": {"agree": 8, "disagree": 0, "too_close_to_tell": 2}, "mean_difference": -1.04, "mean_absolute_difference_as_percent_of_the_mean_size": 1.3, "mean_absolute_difference_in_changes_between_members_as_percent_of_their_mean_size": 24.5}, "LDA against r²SCAN+rVV10": {"on_each_member's_sign": {"agree": 5, "disagree": 0}, "on_each_pair's_order": {"agree": 6, "disagree": 0, "too_close_to_tell": 4}, "mean_difference": -1.84, "mean_absolute_difference_as_percent_of_the_mean_size": 2.3, "mean_absolute_difference_in_changes_between_members_as_percent_of_their_mean_size": 46.9}}}]}